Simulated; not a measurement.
{"formula": "Zr6RhIn", "space_group": "R-3", "property": "optical response and colour of a metal", "method": {"name": "r²SCAN", "program": "dft", "known_error": "In our tests on 21 metals, its reflectance near 633 nm missed the measured one by 4 percentage points in the median, but by 19 to 28 in copper, TiN and AuAl₂, and in an earlier test by 38 in VN."}, "notes": ["The spectrum is that of independent particles, without local fields or spin–orbit coupling. The free electrons' damping isn't calculated, but taken as 0.1 eV. The transitions between bands are smeared by 0.1 eV, and their lifetimes, which would smooth peaks and dips, are left out.", "A reflectance is a flat surface's at normal incidence, and the colour is that of its mirror reflection in daylight. They and ε are means over polarisations. The film is free-standing and has that mean ε, and the sunlight is AM1.5G. The sphere is far smaller than the wavelength, and a value for a range is a mean over photon energy.", "The lowest plasmon is taken as the first energy at which ε₁ rises through zero with an ε₂ under 2, or under 5 if that zero is sharp. The strongest peak of energy loss can lie far higher. Over 8 eV ε₁ often grazes zero, so the plasmon can be many eV wide, and another zero could have counted. Its energy hasn't been tested against measurement."], "values": {"unscreened_plasma_energy_of_free_electrons_eV": 3.02, "least_unscreened_plasma_energy_over_polarisations_eV": 2.8, "polarisation_of_plasmon_and_onset": "across c", "lowest_plasmon_eV": 15.56, "interband_onset_eV": null, "reflectance_percent": {"450 nm": 53, "550 nm": 59, "633 nm": 63, "650 nm": 63}, "permittivity_at_633_nm": {"ε1": -6.5, "ε2": 25}, "interband_ε2": {"0.5 eV": 82, "0.75 eV": 59, "1 eV": 47, "1.25 eV": 37, "1.5 eV": 33, "2 eV": 24, "3 eV": 14, "5 eV": 8.6}, "plasmonic_quality_−ε1/ε2_at_633_nm": 0.26, "colour_CIELAB": {"L*": 82, "a*": 0, "b*": 5, "C*": 5}, "sunlight_absorbed_by_an_opaque_piece_percent": 38, "daylight_through_a_10_nm_film_percent": 21, "width_of_hyperbolic_range_eV": 0.0, "absorption_of_a_small_sphere_in_water_um2_per_um3": {"400 to 700 nm": 15, "700 to 1350 nm": 4.0}, "mean_interband_ε2_from_800_to_2500_nm": 49}, "structure": {"cell": {"a": 8.143, "c": 8.967}, "sites": [["Zr", "18f", 0.0134, 0.2434, 0.2236], ["Rh", "3a", 0, 0, 0], ["In", "3b", 0, 0, 0.5]], "relaxed_in": "r²SCAN", "starting_structure": "a calculated one from the Alexandria database"}, "ground_state": {"method": "r²SCAN", "program": "dft", "energy_above_hull_meV_per_atom": 67, "magnetic_order": "none"}, "notes_on_the_results": {"notes": ["The free electrons' plasma energy is 3.02 eV (3.1 across c and 2.8 along c). The plasmon is given for light polarised across c, where the crystal conducts best. With the transitions between bands, the lowest plasmon lies at 15.56 eV, where that polarisation's ε₁ rises through zero and ε₂, with the free electrons' part, is 0.66.", "For light polarised across c, the ε₂ of the transitions between bands is already over 1 at 0.3 eV, the lowest energy that is looked at, so no onset is given. A clear window, in which it stays under 1 just above the plasmon, is looked for only where the plasmon lies under 5 eV.", "The absorption of a small sphere of it in water has no strong, clear peak between 0.5 and 5 eV, but rises to 62 μm² per μm³ by 5 eV. The sphere's plasmon needs ε₁ near −3.5 and a small ε₂.", "From 1.25 eV to 1.80 eV, ε₁ is negative for one polarisation and positive for another, and that is the widest of several such stretches. But to count as hyperbolic it has to be larger in size than ε₂ in both, and no such range is 0.05 eV wide. Within that stretch it comes nearest at 1.40 eV, where ε is −4.9 + 36i across c and 3.7 + 33i along c."]}, "run_times": {"this_property": ["r²SCAN single point with independent-particle optics (8 atoms, 324 k-points, 162-point k-mesh for the optics, 137 bands, k·p interpolation between the k-points): 53 s on 4 vCPUs (AMD EPYC)."]}}